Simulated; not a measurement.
{"formula": "Ca2NiZn4Ga3", "space_group": "P-4m2", "property": "plasma frequency and Fermi velocity", "method": {"name": "r²SCAN", "program": "The DFT code and BoltzTraP2 26.3.1", "known_error": "In our tests on 28 metals, its plasma frequencies missed the measured ones by 13% in the median and were mostly too high, most of all in the magnets Fe and FeSn, at 1.7 and 2.6 times the measured."}, "notes": ["BoltzTraP2 interpolated the bands from 720 irreducible k-points. The sums over the Fermi surface are at 300 K, without spin–orbit coupling. The plasma frequency is Drude's, unscreened. All electrons are taken to have one mean free path λ, which isn't calculated. Correlations that make electrons heavier are left out."], "structure": {"cell": {"a": 4.162, "c": 10.474}, "sites": [["Ca", "2g", 0, 0.5, 0.2436], ["Ni", "1a", 0, 0, 0], ["Zn", "1c", 0.5, 0.5, 0.5], ["Zn", "1d", 0, 0, 0.5], ["Zn", "2g", 0, 0.5, 0.8759], ["Ga", "1b", 0.5, 0.5, 0], ["Ga", "2g", 0, 0.5, 0.6398]], "relaxed_in": "r²SCAN", "starting_structure": "a calculated one from the Alexandria database"}, "values": {"plasma_frequency_eV": 5.07, "rms_fermi_velocity_1e5_m_per_s": 6.47, "resistivity_times_mean_free_path_1e-16_ohm_m2": 13.3, "lowest_plasma_frequency_eV": 3.83, "highest_plasma_frequency_eV": 5.6, "resistivity_times_mean_free_path_along_best_axis_1e-16_ohm_m2": 10.9, "resistivity_times_mean_free_path_along_worst_axis_1e-16_ohm_m2": 23.3}, "ground_state": {"method": "r²SCAN", "program": "dft", "energy_above_hull_meV_per_atom": 93, "magnetic_order": "none"}, "notes_on_the_results": {"notes": ["The plasma frequency is 5.60 eV in the ab plane and 3.83 along c, with a root mean square of 5.07. On their own k-mesh, these sums have 0.43 states per eV and atom at the Fermi level.", "The resistivity times λ is 10.9 × 10⁻¹⁶ Ω m² in the ab plane and 23.3 along c, with a harmonic mean of 13.3."]}, "run_times": {"this_property": ["r²SCAN single point with band energies (10 atoms, 256 k-points, bands at 50 k-points): 24 s on 4 vCPUs (Intel Xeon).", "r²SCAN single point with band energies, 6 runs (10 atoms, 256 k-points): from 18 s (bands at 276 k-points) to 40 s (bands at 320 k-points) on 16 vCPUs, summing to 2.6 min.", "BoltzTraP2, band interpolation and Boltzmann transport, 4 runs (10 atoms): from 8 s (7 bands, 276 irreducible k-points) to 12 s (7 bands, 720 irreducible k-points) on 4 vCPUs (AMD EPYC), summing to 40 s.", "Together these used 45 vCPU-minutes."]}}